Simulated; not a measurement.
{"series": "Guests on Ge's site in GeSe2 (I-42d)", "what_changes": "the guest", "about": "These values are gathered from the members' own records, and the series may have further members that aren't given here. A pair of members is compared in the methods that have both. The methods disagree on it if two put it in opposite orders, each by more than any stated margin, and it's otherwise too close to tell if one is within that margin. Signs are counted likewise. A percentage is null where the mean size is within the margin. Agreement between methods doesn't show that they're right.", "quantities": [{"quantity": "the donor level, at which it stops being positive, in eV below the conduction-band bottom", "methods_and_checks": ["Each member is one guest atom in a supercell at one k-point, corrected for the cell's size, and usually by a larger cell in r²SCAN, which in narrow gaps has four. With VASP its structures were searched for in PBEsol and relaxed in r²SCAN, with rVV10 where that is named. The hybrids HSE06 and DD-RSH-CAM, in our DFT code, start mainly from those and from each other's, and r²SCAN's levels are set against HSE06's band edges, so the three aren't independent. Spin–orbit coupling is left out. Where an element has several sites, members may be on different ones. A value that isn't settled is left out, and the members' own records have further doubts. On 104 measured levels r²SCAN was 14% of the gap off on average, which passed our mark. It missed on 3d metals on a site and in Ge. On 105 measured levels HSE06 was 13% of the gap off on average, which passed our mark. It missed on 3d metals on a site, on interstitials and in Ge. On 98 measured levels DD-RSH-CAM was 16% of the gap off on average, which passed our mark. It missed on 3d metals on a site, on interstitials, in Ge, on single acceptors, on interstitial hydrogen and on 3d metals. The tests of the method as it's run here weren't blind: the calculation, and our rules for which values count, were refined after results on those cases had been seen, though nothing was fitted to them. In earlier blind tests against measurement, all three passed our mark on hydrogen and missed it on single donors, and r²SCAN passed it on 3d metals and missed it on single acceptors. A level in the gap is never negative, so the tally of signs says nothing here."], "members": [{"member": "Li", "r²SCAN+rVV10": 1.76, "HSE06": 1.69, "DD-RSH-CAM": 1.91}, {"member": "Be", "note": "None is counted, though there may be one, in each method."}, {"member": "B", "note": "It is (+1/−1) in HSE06 and DD-RSH-CAM. It isn't settled in r²SCAN+rVV10.", "HSE06": 2.01, "DD-RSH-CAM": 2.22}, {"member": "C", "note": "None is counted, though there may be one, in each method."}, {"member": "Mg", "note": "None is counted, though there may be one, in each method."}, {"member": "Al", "note": "It is (+1/−1) in HSE06 and DD-RSH-CAM. None is counted, though there may be one, in r²SCAN+rVV10.", "HSE06": 2.15, "DD-RSH-CAM": 2.38}, {"member": "Si", "note": "None is counted, though there may be one, in r²SCAN+rVV10. It isn't settled in HSE06 and DD-RSH-CAM."}, {"member": "P", "note": "It is (+1/−1) in each method.", "r²SCAN+rVV10": 0.91, "HSE06": 0.84, "DD-RSH-CAM": 1.02}, {"member": "Ca", "note": "None is counted, though there may be one, in each method."}, {"member": "Sc", "note": "It is (+1/−1) in each method.", "r²SCAN+rVV10": 1.94, "HSE06": 1.92, "DD-RSH-CAM": 2.14}, {"member": "Ti", "note": "None is counted, though there may be one, in each method."}, {"member": "V", "note": "None is counted, though there may be one, in DD-RSH-CAM.", "r²SCAN+rVV10": 1.95, "HSE06": 2.38}, {"member": "Cr", "r²SCAN+rVV10": 2.09, "HSE06": 2.43, "DD-RSH-CAM": 2.63}, {"member": "Mn", "note": "None is counted, though there may be one, in HSE06.", "r²SCAN+rVV10": 2.08, "DD-RSH-CAM": 2.6}, {"member": "Fe", "note": "None was found in HSE06.", "r²SCAN+rVV10": 2.23, "DD-RSH-CAM": 2.77}, {"member": "Co", "note": "None is counted, though there may be one, in HSE06. It isn't settled in DD-RSH-CAM.", "r²SCAN+rVV10": 2.15}, {"member": "Ni", "note": "It is (+1/−1) in DD-RSH-CAM.", "r²SCAN+rVV10": 2.19, "HSE06": 2.35, "DD-RSH-CAM": 2.33}, {"member": "Cu", "note": "It is (+2/0) in r²SCAN+rVV10 and DD-RSH-CAM. It was also given starting structures that our other runs suggested, which other members may have lacked.", "r²SCAN+rVV10": 2.13, "HSE06": 1.96, "DD-RSH-CAM": 2.37}, {"member": "Zn", "note": "None is counted, though there may be one, in each method."}, {"member": "Ga", "note": "It is (+1/−1) in HSE06 and DD-RSH-CAM. It isn't settled in r²SCAN+rVV10.", "HSE06": 2.1, "DD-RSH-CAM": 2.33}, {"member": "As", "r²SCAN+rVV10": 1.34, "HSE06": 1.25, "DD-RSH-CAM": 1.41}, {"member": "Sr", "note": "It is (+2/0) in HSE06 and DD-RSH-CAM.", "r²SCAN+rVV10": 1.89, "HSE06": 1.96, "DD-RSH-CAM": 2.18}, {"member": "Y", "note": "It is (+1/−1) in each method.", "r²SCAN+rVV10": 1.8, "HSE06": 1.76, "DD-RSH-CAM": 1.98}, {"member": "Zr", "note": "It is (+2/0) in DD-RSH-CAM. None is counted, though there may be one, in r²SCAN+rVV10 and HSE06.", "DD-RSH-CAM": 2.71}, {"member": "Nb", "r²SCAN+rVV10": 1.5, "HSE06": 1.65, "DD-RSH-CAM": 1.92}, {"member": "Mo", "r²SCAN+rVV10": 1.47, "HSE06": 1.64, "DD-RSH-CAM": 2.04}, {"member": "Ru", "r²SCAN+rVV10": 1.71, "HSE06": 1.91, "DD-RSH-CAM": 2.23}, {"member": "Rh", "r²SCAN+rVV10": 1.81, "HSE06": 2.05, "DD-RSH-CAM": 2.37}, {"member": "Pd", "note": "It is (+2/0) in HSE06 and DD-RSH-CAM.", "r²SCAN+rVV10": 2.12, "HSE06": 2.17, "DD-RSH-CAM": 2.31}, {"member": "Cd", "note": "None is counted, though there may be one, in each method."}, {"member": "In", "note": "None is counted, though there may be one, in r²SCAN+rVV10.", "HSE06": 2.23, "DD-RSH-CAM": 2.46}, {"member": "Sn", "note": "None was found in each method."}, {"member": "Sb", "r²SCAN+rVV10": 1.32, "HSE06": 1.24, "DD-RSH-CAM": 1.42}, {"member": "Ba", "r²SCAN+rVV10": 1.66, "HSE06": 1.75, "DD-RSH-CAM": 1.93}, {"member": "La", "note": "It is (+1/−1) in HSE06 and DD-RSH-CAM. It rests on a trapped carrier's orbital in r²SCAN+rVV10.", "r²SCAN+rVV10": 1.59, "HSE06": 1.47, "DD-RSH-CAM": 1.67}, {"member": "Gd", "note": "It is (+1/−1) in HSE06 and DD-RSH-CAM. It rests on a trapped carrier's orbital in r²SCAN+rVV10. Its 4f electrons are held in the core.", "r²SCAN+rVV10": 1.81, "HSE06": 1.76, "DD-RSH-CAM": 1.98}, {"member": "Er", "note": "It is (+1/−1) in each method. Its 4f electrons are held in the core.", "r²SCAN+rVV10": 1.84, "HSE06": 1.81, "DD-RSH-CAM": 2.02}, {"member": "Hf", "note": "It is (+2/0) in DD-RSH-CAM. None is counted, though there may be one, in r²SCAN+rVV10 and HSE06.", "DD-RSH-CAM": 2.77}, {"member": "Ta", "r²SCAN+rVV10": 1.28, "HSE06": 1.36, "DD-RSH-CAM": 1.61}, {"member": "W", "r²SCAN+rVV10": 1.38, "HSE06": 1.42, "DD-RSH-CAM": 1.65}, {"member": "Re", "note": "It isn't settled in DD-RSH-CAM.", "r²SCAN+rVV10": 1.5, "HSE06": 1.59}, {"member": "Ir", "note": "HSE06 isn't given the part of the larger supercell's change that it has already gained.", "r²SCAN+rVV10": 1.66, "HSE06": 1.83, "DD-RSH-CAM": 2.11}, {"member": "Pt", "r²SCAN+rVV10": 2.01, "HSE06": 2.27, "DD-RSH-CAM": 2.54}, {"member": "Au", "note": "It is (+1/−1) in HSE06 and DD-RSH-CAM.", "r²SCAN+rVV10": 2.0, "HSE06": 1.85, "DD-RSH-CAM": 1.96}, {"member": "Pb", "note": "It is (+2/0) in DD-RSH-CAM. None is counted, though there may be one, in r²SCAN+rVV10 and HSE06.", "DD-RSH-CAM": 2.73}, {"member": "Bi", "r²SCAN+rVV10": 1.74, "HSE06": 1.66, "DD-RSH-CAM": 1.88}], "agreement": {"margin": 0.05, "all methods": {"on_each_member's_sign": {"agree": 33, "disagree": 0}, "on_each_pair's_order": {"agree": 398, "disagree": 41, "too_close_to_tell": 69}}, "HSE06 against DD-RSH-CAM": {"on_each_member's_sign": {"agree": 29, "disagree": 0}, "on_each_pair's_order": {"agree": 347, "disagree": 8, "too_close_to_tell": 51}, "mean_difference": -0.224, "mean_absolute_difference_as_percent_of_the_mean_size": 11.1, "mean_absolute_difference_in_changes_between_members_as_percent_of_their_mean_size": 20.2}, "r²SCAN+rVV10 against DD-RSH-CAM": {"on_each_member's_sign": {"agree": 27, "disagree": 0}, "on_each_pair's_order": {"agree": 269, "disagree": 32, "too_close_to_tell": 50}, "mean_difference": -0.286, "mean_absolute_difference_as_percent_of_the_mean_size": 14.2, "mean_absolute_difference_in_changes_between_members_as_percent_of_their_mean_size": 45.8}}}, {"quantity": "the acceptor level, at which it turns negative, in eV above the valence-band top", "methods_and_checks": ["Each member is one guest atom in a supercell at one k-point, corrected for the cell's size, and usually by a larger cell in r²SCAN, which in narrow gaps has four. With VASP its structures were searched for in PBEsol and relaxed in r²SCAN, with rVV10 where that is named. The hybrids HSE06 and DD-RSH-CAM, in our DFT code, start mainly from those and from each other's, and r²SCAN's levels are set against HSE06's band edges, so the three aren't independent. Spin–orbit coupling is left out. Where an element has several sites, members may be on different ones. A value that isn't settled is left out, and the members' own records have further doubts. On 104 measured levels r²SCAN was 14% of the gap off on average, which passed our mark. It missed on 3d metals on a site and in Ge. On 105 measured levels HSE06 was 13% of the gap off on average, which passed our mark. It missed on 3d metals on a site, on interstitials and in Ge. On 98 measured levels DD-RSH-CAM was 16% of the gap off on average, which passed our mark. It missed on 3d metals on a site, on interstitials, in Ge, on single acceptors, on interstitial hydrogen and on 3d metals. The tests of the method as it's run here weren't blind: the calculation, and our rules for which values count, were refined after results on those cases had been seen, though nothing was fitted to them. In earlier blind tests against measurement, all three passed our mark on hydrogen and missed it on single donors, and r²SCAN passed it on 3d metals and missed it on single acceptors. A level in the gap is never negative, so the tally of signs says nothing here."], "members": [{"member": "Li", "r²SCAN+rVV10": 0.79, "HSE06": 0.83, "DD-RSH-CAM": 1.03}, {"member": "Be", "note": "It is (0/−2) in HSE06 and DD-RSH-CAM. It isn't settled in r²SCAN+rVV10.", "HSE06": 1.12, "DD-RSH-CAM": 1.32}, {"member": "B", "note": "It is (+1/−1) in HSE06 and DD-RSH-CAM. It rests on a trapped carrier's orbital in r²SCAN+rVV10.", "r²SCAN+rVV10": 0.59, "HSE06": 0.43, "DD-RSH-CAM": 0.63}, {"member": "C", "note": "It is (0/−2) in each method.", "r²SCAN+rVV10": 2.03, "HSE06": 2.14, "DD-RSH-CAM": 2.4}, {"member": "Mg", "note": "It is (0/−2) in HSE06 and DD-RSH-CAM. It rests on a trapped carrier's orbital in r²SCAN+rVV10.", "r²SCAN+rVV10": 0.91, "HSE06": 1.07, "DD-RSH-CAM": 1.27}, {"member": "Al", "note": "It is (+1/−1) in HSE06 and DD-RSH-CAM. It rests on a trapped carrier's orbital in r²SCAN+rVV10.", "r²SCAN+rVV10": 0.39, "HSE06": 0.29, "DD-RSH-CAM": 0.48}, {"member": "Si", "note": "None is counted, though there may be one, in r²SCAN+rVV10. It isn't settled in HSE06 and DD-RSH-CAM."}, {"member": "P", "note": "It is (+1/−1) in each method.", "r²SCAN+rVV10": 1.47, "HSE06": 1.61, "DD-RSH-CAM": 1.83}, {"member": "Ca", "note": "It is (0/−2) in each method.", "r²SCAN+rVV10": 1.14, "HSE06": 1.26, "DD-RSH-CAM": 1.46}, {"member": "Sc", "note": "It is (+1/−1) in each method.", "r²SCAN+rVV10": 0.44, "HSE06": 0.53, "DD-RSH-CAM": 0.71}, {"member": "Ti", "r²SCAN+rVV10": 1.67, "HSE06": 1.51, "DD-RSH-CAM": 1.47}, {"member": "V", "r²SCAN+rVV10": 1.33, "HSE06": 1.05, "DD-RSH-CAM": 0.61}, {"member": "Cr", "r²SCAN+rVV10": 1.21, "HSE06": 0.92, "DD-RSH-CAM": 0.63}, {"member": "Mn", "r²SCAN+rVV10": 0.77, "HSE06": 0.55, "DD-RSH-CAM": 0.71}, {"member": "Fe", "r²SCAN+rVV10": 0.73, "HSE06": 0.43, "DD-RSH-CAM": 0.46}, {"member": "Co", "note": "It isn't settled in DD-RSH-CAM.", "r²SCAN+rVV10": 0.81, "HSE06": 0.51}, {"member": "Ni", "note": "It is (+1/−1) in DD-RSH-CAM.", "r²SCAN+rVV10": 0.77, "HSE06": 0.47, "DD-RSH-CAM": 0.52}, {"member": "Cu", "note": "It is (0/−2) in HSE06 and DD-RSH-CAM. It was also given starting structures that our other runs suggested, which other members may have lacked.", "r²SCAN+rVV10": 0.78, "HSE06": 1.16, "DD-RSH-CAM": 1.31}, {"member": "Zn", "note": "It is (0/−2) in each method.", "r²SCAN+rVV10": 0.96, "HSE06": 1.11, "DD-RSH-CAM": 1.3}, {"member": "Ga", "note": "It is (+1/−1) in HSE06 and DD-RSH-CAM. It rests on a trapped carrier's orbital in r²SCAN+rVV10.", "r²SCAN+rVV10": 0.42, "HSE06": 0.35, "DD-RSH-CAM": 0.53}, {"member": "As", "r²SCAN+rVV10": 1.14, "HSE06": 1.24, "DD-RSH-CAM": 1.47}, {"member": "Sr", "note": "It is (0/−2) in each method.", "r²SCAN+rVV10": 1.28, "HSE06": 1.42, "DD-RSH-CAM": 1.63}, {"member": "Y", "note": "It is (+1/−1) in each method.", "r²SCAN+rVV10": 0.58, "HSE06": 0.68, "DD-RSH-CAM": 0.87}, {"member": "Zr", "note": "It is (0/−2) in each method.", "r²SCAN+rVV10": 1.73, "HSE06": 1.81, "DD-RSH-CAM": 2.07}, {"member": "Nb", "note": "It is (0/−2) in each method.", "r²SCAN+rVV10": 1.72, "HSE06": 1.8, "DD-RSH-CAM": 2.06}, {"member": "Mo", "r²SCAN+rVV10": 1.65, "HSE06": 1.73, "DD-RSH-CAM": 1.9}, {"member": "Ru", "r²SCAN+rVV10": 1.51, "HSE06": 1.46, "DD-RSH-CAM": 1.54}, {"member": "Rh", "r²SCAN+rVV10": 1.1, "HSE06": 0.99, "DD-RSH-CAM": 1.1}, {"member": "Pd", "r²SCAN+rVV10": 0.92, "HSE06": 0.82, "DD-RSH-CAM": 0.93}, {"member": "Cd", "note": "It is (0/−2) in HSE06 and DD-RSH-CAM. It rests on a trapped carrier's orbital in r²SCAN+rVV10.", "r²SCAN+rVV10": 0.95, "HSE06": 1.13, "DD-RSH-CAM": 1.33}, {"member": "In", "note": "It rests on a trapped carrier's orbital in r²SCAN+rVV10.", "r²SCAN+rVV10": 0.43, "HSE06": 0.29, "DD-RSH-CAM": 0.47}, {"member": "Sn", "note": "It is (0/−2) in each method.", "r²SCAN+rVV10": 2.01, "HSE06": 2.2, "DD-RSH-CAM": 2.49}, {"member": "Sb", "r²SCAN+rVV10": 1.13, "HSE06": 1.21, "DD-RSH-CAM": 1.44}, {"member": "La", "note": "It is (+1/−1) in HSE06 and DD-RSH-CAM. It rests on a trapped carrier's orbital in r²SCAN+rVV10.", "r²SCAN+rVV10": 0.88, "HSE06": 0.97, "DD-RSH-CAM": 1.18}, {"member": "Gd", "note": "It is (+1/−1) in HSE06 and DD-RSH-CAM. It rests on a trapped carrier's orbital in r²SCAN+rVV10. Its 4f electrons are held in the core.", "r²SCAN+rVV10": 0.59, "HSE06": 0.68, "DD-RSH-CAM": 0.87}, {"member": "Er", "note": "It is (+1/−1) in each method. Its 4f electrons are held in the core.", "r²SCAN+rVV10": 0.54, "HSE06": 0.64, "DD-RSH-CAM": 0.83}, {"member": "Hf", "note": "It is (0/−2) in each method.", "r²SCAN+rVV10": 1.73, "HSE06": 1.81, "DD-RSH-CAM": 2.06}, {"member": "Ta", "note": "It is (0/−2) in DD-RSH-CAM.", "r²SCAN+rVV10": 1.59, "HSE06": 1.7, "DD-RSH-CAM": 2.03}, {"member": "W", "note": "It is (0/−2) in each method.", "r²SCAN+rVV10": 1.74, "HSE06": 1.78, "DD-RSH-CAM": 2.0}, {"member": "Ir", "note": "HSE06 isn't given the part of the larger supercell's change that it has already gained.", "r²SCAN+rVV10": 1.23, "HSE06": 1.18, "DD-RSH-CAM": 1.32}, {"member": "Pt", "r²SCAN+rVV10": 1.05, "HSE06": 0.99, "DD-RSH-CAM": 1.13}, {"member": "Au", "note": "It is (+1/−1) in HSE06 and DD-RSH-CAM.", "r²SCAN+rVV10": 0.69, "HSE06": 0.59, "DD-RSH-CAM": 0.89}, {"member": "Pb", "note": "It is (0/−2) in each method.", "r²SCAN+rVV10": 1.56, "HSE06": 1.71, "DD-RSH-CAM": 1.96}, {"member": "Bi", "r²SCAN+rVV10": 0.85, "HSE06": 0.91, "DD-RSH-CAM": 1.13}], "agreement": {"margin": 0.05, "all methods": {"on_each_member's_sign": {"agree": 43, "disagree": 0}, "on_each_pair's_order": {"agree": 720, "disagree": 88, "too_close_to_tell": 94}}, "r²SCAN+rVV10 against HSE06": {"on_each_member's_sign": {"agree": 42, "disagree": 0}, "on_each_pair's_order": {"agree": 727, "disagree": 53, "too_close_to_tell": 81}, "mean_difference": -0.00357, "mean_absolute_difference_as_percent_of_the_mean_size": 12.5, "mean_absolute_difference_in_changes_between_members_as_percent_of_their_mean_size": 29.4}, "DD-RSH-CAM against HSE06": {"on_each_member's_sign": {"agree": 42, "disagree": 0}, "on_each_pair's_order": {"agree": 768, "disagree": 22, "too_close_to_tell": 71}, "mean_difference": 0.162, "mean_absolute_difference_as_percent_of_the_mean_size": 17.9, "mean_absolute_difference_in_changes_between_members_as_percent_of_their_mean_size": 20.2}}}, {"quantity": "formation energy from the elements at 0 K, with the Fermi level in mid-gap, in eV", "methods_and_checks": ["The guest comes from its element at 0 K, and any atom that it replaces returns to its own, so no compound limits their chemical potentials. The Fermi level is in the middle of HSE06's gap, and each method has its own lowest charge there. The elements have r²SCAN's structures and magnetic orders in each method, but for weak moments and moves worth under 0.05 eV, and any change that r²SCAN found in a larger supercell is added in each. Unless it's noted otherwise, the r²SCAN and rev-vdW-DF2 values are VASP's, shifted by our DFT code's difference from it on single points in r²SCAN. The HSE06 value comes from the same code and supercells as its levels, with no dispersion forces. The rev-vdW-DF2 value comes from single points in VASP on r²SCAN's structures and spins, at each charge within 0.5 eV of the lowest in r²SCAN. HSE06's and rev-vdW-DF2's formation energies haven't been checked against measurements."], "members": [{"member": "Be", "r²SCAN+rVV10": 0.09, "HSE06": 0.2, "rev-vdW-DF2": 0.19}, {"member": "B", "r²SCAN+rVV10": 0.59, "HSE06": 0.56, "rev-vdW-DF2": 0.58}, {"member": "C", "r²SCAN+rVV10": 3.37, "HSE06": 3.31, "rev-vdW-DF2": 3.05}, {"member": "Mg", "r²SCAN+rVV10": -0.74, "HSE06": -0.48, "rev-vdW-DF2": -0.49}, {"member": "Al", "r²SCAN+rVV10": -1.52, "HSE06": -1.46, "rev-vdW-DF2": -1.29}, {"member": "Si", "r²SCAN+rVV10": -0.61, "HSE06": -0.62, "rev-vdW-DF2": -0.54}, {"member": "P", "r²SCAN+rVV10": 1.27, "HSE06": 1.24, "rev-vdW-DF2": 1.11}, {"member": "Ca", "note": "The charge in mid-gap is −2 in r²SCAN+rVV10, 0 in HSE06, 0 in rev-vdW-DF2.", "r²SCAN+rVV10": -1.43, "HSE06": -1.13, "rev-vdW-DF2": -1.37}, {"member": "Sc", "note": "HSE06's value rests on elemental Sc, and a hybrid is poorly suited to a metal with partly filled d bands.", "r²SCAN+rVV10": -2.75, "HSE06": -2.65, "rev-vdW-DF2": -2.37}, {"member": "Ti", "note": "HSE06's value rests on elemental Ti, and a hybrid is poorly suited to a metal with partly filled d bands.", "r²SCAN+rVV10": -1.99, "HSE06": -1.89, "rev-vdW-DF2": -1.76}, {"member": "V", "note": "The charge in mid-gap is 0 in r²SCAN+rVV10, −1 in HSE06, 0 in rev-vdW-DF2. HSE06's value rests on elemental V, and a hybrid is poorly suited to a metal with partly filled d bands.", "r²SCAN+rVV10": -0.83, "HSE06": -1.21, "rev-vdW-DF2": -0.55}, {"member": "Cr", "note": "The charge in mid-gap is 0 in r²SCAN+rVV10, −1 in HSE06, 0 in rev-vdW-DF2. HSE06's value rests on elemental Cr, and a hybrid is poorly suited to a magnetic metal.", "r²SCAN+rVV10": 0.08, "HSE06": 0.09, "rev-vdW-DF2": 0.18}, {"member": "Mn", "note": "HSE06's value rests on elemental Mn, and a hybrid is poorly suited to a magnetic metal.", "r²SCAN+rVV10": -0.27, "HSE06": -0.48, "rev-vdW-DF2": 0.24}, {"member": "Fe", "note": "HSE06's value rests on elemental Fe, and a hybrid is poorly suited to a magnetic metal.", "r²SCAN+rVV10": 0.5, "HSE06": 0.15, "rev-vdW-DF2": 0.92}, {"member": "Co", "note": "The charge in mid-gap is −1 in r²SCAN+rVV10, −2 in HSE06, 0 in rev-vdW-DF2. HSE06's value rests on elemental Co, and a hybrid is poorly suited to a magnetic metal.", "r²SCAN+rVV10": 0.98, "HSE06": 0.5, "rev-vdW-DF2": 1.23}, {"member": "Ni", "note": "The charge in mid-gap is −1 in r²SCAN+rVV10, −2 in HSE06, −1 in rev-vdW-DF2. HSE06's value rests on elemental Ni, and a hybrid is poorly suited to a magnetic metal.", "r²SCAN+rVV10": 1.16, "HSE06": 1.0, "rev-vdW-DF2": 1.36}, {"member": "Cu", "note": "The charge in mid-gap is −1 in r²SCAN+rVV10, −2 in HSE06, −1 in rev-vdW-DF2. It was also given starting structures that our other runs suggested, which other members may have lacked.", "r²SCAN+rVV10": 1.81, "HSE06": 1.96, "rev-vdW-DF2": 1.73}, {"member": "Zn", "r²SCAN+rVV10": 0.33, "HSE06": 0.4, "rev-vdW-DF2": 0.54}, {"member": "Ga", "r²SCAN+rVV10": -0.76, "HSE06": -0.71, "rev-vdW-DF2": -0.53}, {"member": "As", "note": "The charge in mid-gap is −1 in r²SCAN+rVV10, 0 in HSE06, −1 in rev-vdW-DF2.", "r²SCAN+rVV10": 1.48, "HSE06": 1.66, "rev-vdW-DF2": 1.1}, {"member": "Sr", "r²SCAN+rVV10": -1.42, "HSE06": -1.22, "rev-vdW-DF2": -1.36}, {"member": "Y", "note": "HSE06's value rests on elemental Y, and a hybrid is poorly suited to a metal with partly filled d bands.", "r²SCAN+rVV10": -2.87, "HSE06": -2.69, "rev-vdW-DF2": -2.43}, {"member": "Zr", "note": "HSE06's value rests on elemental Zr, and a hybrid is poorly suited to a metal with partly filled d bands.", "r²SCAN+rVV10": -2.32, "HSE06": -2.19, "rev-vdW-DF2": -1.99}, {"member": "Nb", "note": "HSE06's value rests on elemental Nb, and a hybrid is poorly suited to a metal with partly filled d bands.", "r²SCAN+rVV10": -0.6, "HSE06": -0.55, "rev-vdW-DF2": -0.34}, {"member": "Mo", "note": "The charge in mid-gap is 0 in r²SCAN+rVV10, 0 in HSE06, +1 in rev-vdW-DF2. HSE06's value rests on elemental Mo, and a hybrid is poorly suited to a metal with partly filled d bands.", "r²SCAN+rVV10": 0.77, "HSE06": 0.84, "rev-vdW-DF2": 1.01}, {"member": "Ru", "note": "HSE06's value rests on elemental Ru, and a hybrid is poorly suited to a metal with partly filled d bands.", "r²SCAN+rVV10": 1.45, "HSE06": 1.27, "rev-vdW-DF2": 1.45}, {"member": "Rh", "note": "HSE06's value rests on elemental Rh, and a hybrid is poorly suited to a metal with partly filled d bands.", "r²SCAN+rVV10": 1.42, "HSE06": 1.1, "rev-vdW-DF2": 1.37}, {"member": "Pd", "note": "HSE06's value rests on elemental Pd, and a hybrid is poorly suited to a metal with partly filled d bands.", "r²SCAN+rVV10": 1.71, "HSE06": 1.61, "rev-vdW-DF2": 1.54}, {"member": "Cd", "note": "The charge in mid-gap is −2 in r²SCAN+rVV10, −2 in HSE06, −1 in rev-vdW-DF2.", "r²SCAN+rVV10": 0.67, "HSE06": 0.87, "rev-vdW-DF2": 0.85}, {"member": "In", "r²SCAN+rVV10": -0.53, "HSE06": -0.34, "rev-vdW-DF2": -0.21}, {"member": "Sn", "r²SCAN+rVV10": -0.17, "HSE06": -0.04, "rev-vdW-DF2": -0.09}, {"member": "Sb", "r²SCAN+rVV10": 1.2, "HSE06": 1.42, "rev-vdW-DF2": 0.89}, {"member": "La", "note": "HSE06's value rests on elemental La, and a hybrid is poorly suited to a metal with partly filled d bands.", "r²SCAN+rVV10": -2.77, "HSE06": -2.52, "rev-vdW-DF2": -2.37}, {"member": "Gd", "note": "The 4f electrons of Gd are held in the core, in the metal too, which may move all these values alike by some tenths of an eV. Its 4f electrons are held in the core.", "r²SCAN+rVV10": -2.78, "HSE06": -2.6, "rev-vdW-DF2": -2.31}, {"member": "Er", "note": "The 4f electrons of Er are held in the core, in the metal too, which may move all these values alike by some tenths of an eV. Its 4f electrons are held in the core.", "r²SCAN+rVV10": -2.8, "HSE06": -2.62, "rev-vdW-DF2": -2.3}, {"member": "Hf", "note": "HSE06's value rests on elemental Hf, and a hybrid is poorly suited to a metal with partly filled d bands.", "r²SCAN+rVV10": -2.22, "HSE06": -2.12, "rev-vdW-DF2": -1.87}, {"member": "Ta", "note": "The charge in mid-gap is 0 in r²SCAN+rVV10, 0 in HSE06, +1 in rev-vdW-DF2. HSE06's value rests on elemental Ta, and a hybrid is poorly suited to a metal with partly filled d bands.", "r²SCAN+rVV10": -0.36, "HSE06": -0.32, "rev-vdW-DF2": -0.18}, {"member": "W", "note": "HSE06's value rests on elemental W, and a hybrid is poorly suited to a metal with partly filled d bands.", "r²SCAN+rVV10": 1.3, "HSE06": 1.45, "rev-vdW-DF2": 1.21}, {"member": "Ir", "note": "The charge in mid-gap is 0 in r²SCAN+rVV10, −1 in HSE06, 0 in rev-vdW-DF2. HSE06's value rests on elemental Ir, and a hybrid is poorly suited to a metal with partly filled d bands. HSE06 isn't given the part of the larger supercell's change that it has already gained.", "r²SCAN+rVV10": 1.94, "HSE06": 1.8, "rev-vdW-DF2": 1.83}, {"member": "Pt", "note": "The charge in mid-gap is −1 in r²SCAN+rVV10, −1 in HSE06, 0 in rev-vdW-DF2. HSE06's value rests on elemental Pt, and a hybrid is poorly suited to a metal with partly filled d bands.", "r²SCAN+rVV10": 1.73, "HSE06": 1.59, "rev-vdW-DF2": 1.59}, {"member": "Au", "r²SCAN+rVV10": 2.12, "HSE06": 2.26, "rev-vdW-DF2": 1.87}, {"member": "Pb", "r²SCAN+rVV10": 0.72, "HSE06": 0.92, "rev-vdW-DF2": 0.79}, {"member": "Bi", "r²SCAN+rVV10": 0.97, "HSE06": 1.24, "rev-vdW-DF2": 0.83}], "agreement": {"margin": 0.1, "all methods": {"on_each_member's_sign": {"agree": 39, "disagree": 1, "too_close_to_tell": 3}, "on_each_pair's_order": {"agree": 801, "disagree": 32, "too_close_to_tell": 70}}, "HSE06 against r²SCAN+rVV10": {"on_each_member's_sign": {"agree": 40, "disagree": 0, "too_close_to_tell": 3}, "on_each_pair's_order": {"agree": 832, "disagree": 14, "too_close_to_tell": 57}, "mean_difference": 0.0391, "mean_absolute_difference_as_percent_of_the_mean_size": 12.0, "mean_absolute_difference_in_changes_between_members_as_percent_of_their_mean_size": 11.2}, "rev-vdW-DF2 against r²SCAN+rVV10": {"on_each_member's_sign": {"agree": 39, "disagree": 1, "too_close_to_tell": 3}, "on_each_pair's_order": {"agree": 828, "disagree": 10, "too_close_to_tell": 65}, "mean_difference": 0.121, "mean_absolute_difference_as_percent_of_the_mean_size": 16.7, "mean_absolute_difference_in_changes_between_members_as_percent_of_their_mean_size": 14.7}}}, {"quantity": "its charge with the Fermi level in mid-gap", "methods_and_checks": ["Each member is one guest atom in a supercell at one k-point, corrected for the cell's size, and usually by a larger cell in r²SCAN, which in narrow gaps has four. With VASP its structures were searched for in PBEsol and relaxed in r²SCAN, with rVV10 where that is named. The hybrids HSE06 and DD-RSH-CAM, in our DFT code, start mainly from those and from each other's, and r²SCAN's levels are set against HSE06's band edges, so the three aren't independent. Spin–orbit coupling is left out. Where an element has several sites, members may be on different ones. A value that isn't settled is left out, and the members' own records have further doubts. On 104 measured levels r²SCAN was 14% of the gap off on average, which passed our mark. It missed on 3d metals on a site and in Ge. On 105 measured levels HSE06 was 13% of the gap off on average, which passed our mark. It missed on 3d metals on a site, on interstitials and in Ge. On 98 measured levels DD-RSH-CAM was 16% of the gap off on average, which passed our mark. It missed on 3d metals on a site, on interstitials, in Ge, on single acceptors, on interstitial hydrogen and on 3d metals. The tests of the method as it's run here weren't blind: the calculation, and our rules for which values count, were refined after results on those cases had been seen, though nothing was fitted to them. In earlier blind tests against measurement, all three passed our mark on hydrogen and missed it on single donors, and r²SCAN passed it on 3d metals and missed it on single acceptors. In the tallies, a charge of 0 or two equal charges count as too close to tell."], "members": [{"member": "Be", "r²SCAN+rVV10": -2.0, "HSE06": -2.0, "DD-RSH-CAM": -2.0}, {"member": "B", "r²SCAN+rVV10": -1.0, "HSE06": -1.0, "DD-RSH-CAM": -1.0}, {"member": "C", "r²SCAN+rVV10": 0.0, "HSE06": 0.0, "DD-RSH-CAM": 0.0}, {"member": "Mg", "r²SCAN+rVV10": -2.0, "HSE06": -2.0, "DD-RSH-CAM": -2.0}, {"member": "Al", "r²SCAN+rVV10": -1.0, "HSE06": -1.0, "DD-RSH-CAM": -1.0}, {"member": "Si", "r²SCAN+rVV10": 0.0, "HSE06": 0.0, "DD-RSH-CAM": 0.0}, {"member": "P", "r²SCAN+rVV10": 1.0, "HSE06": 1.0, "DD-RSH-CAM": 1.0}, {"member": "Ca", "r²SCAN+rVV10": -2.0, "HSE06": 0.0, "DD-RSH-CAM": 0.0}, {"member": "Sc", "r²SCAN+rVV10": -1.0, "HSE06": -1.0, "DD-RSH-CAM": -1.0}, {"member": "Ti", "r²SCAN+rVV10": 0.0, "HSE06": 0.0, "DD-RSH-CAM": 0.0}, {"member": "V", "r²SCAN+rVV10": 0.0, "HSE06": -1.0, "DD-RSH-CAM": -1.0}, {"member": "Cr", "r²SCAN+rVV10": 0.0, "HSE06": -1.0, "DD-RSH-CAM": -1.0}, {"member": "Mn", "r²SCAN+rVV10": -1.0, "HSE06": -1.0, "DD-RSH-CAM": -2.0}, {"member": "Fe", "r²SCAN+rVV10": -1.0, "HSE06": -1.0, "DD-RSH-CAM": -1.0}, {"member": "Co", "r²SCAN+rVV10": -1.0, "HSE06": -2.0}, {"member": "Ni", "r²SCAN+rVV10": -1.0, "HSE06": -2.0, "DD-RSH-CAM": -2.0}, {"member": "Cu", "note": "It was also given starting structures that our other runs suggested, which other members may have lacked.", "r²SCAN+rVV10": -1.0, "HSE06": -2.0, "DD-RSH-CAM": -2.0}, {"member": "Zn", "r²SCAN+rVV10": -2.0, "HSE06": -2.0, "DD-RSH-CAM": -2.0}, {"member": "Ga", "r²SCAN+rVV10": -1.0, "HSE06": -1.0, "DD-RSH-CAM": -1.0}, {"member": "As", "r²SCAN+rVV10": -1.0, "HSE06": 0.0, "DD-RSH-CAM": 1.0}, {"member": "Sr", "r²SCAN+rVV10": 0.0, "HSE06": 0.0, "DD-RSH-CAM": 0.0}, {"member": "Y", "r²SCAN+rVV10": -1.0, "HSE06": -1.0, "DD-RSH-CAM": -1.0}, {"member": "Zr", "r²SCAN+rVV10": 0.0, "HSE06": 0.0, "DD-RSH-CAM": 0.0}, {"member": "Nb", "r²SCAN+rVV10": 0.0, "HSE06": 0.0, "DD-RSH-CAM": 0.0}, {"member": "Mo", "r²SCAN+rVV10": 0.0, "HSE06": 0.0, "DD-RSH-CAM": 0.0}, {"member": "Ru", "r²SCAN+rVV10": 0.0, "HSE06": 0.0, "DD-RSH-CAM": 0.0}, {"member": "Rh", "r²SCAN+rVV10": -1.0, "HSE06": -1.0, "DD-RSH-CAM": -1.0}, {"member": "Pd", "r²SCAN+rVV10": -1.0, "HSE06": -1.0, "DD-RSH-CAM": -1.0}, {"member": "Cd", "r²SCAN+rVV10": -2.0, "HSE06": -2.0, "DD-RSH-CAM": -2.0}, {"member": "In", "r²SCAN+rVV10": -1.0, "HSE06": -1.0, "DD-RSH-CAM": -1.0}, {"member": "Sn", "r²SCAN+rVV10": 0.0, "HSE06": 0.0, "DD-RSH-CAM": 0.0}, {"member": "Sb", "r²SCAN+rVV10": -1.0, "HSE06": -1.0, "DD-RSH-CAM": 1.0}, {"member": "La", "r²SCAN+rVV10": -1.0, "HSE06": -1.0, "DD-RSH-CAM": -1.0}, {"member": "Gd", "note": "Its 4f electrons are held in the core.", "r²SCAN+rVV10": -1.0, "HSE06": -1.0, "DD-RSH-CAM": -1.0}, {"member": "Er", "note": "Its 4f electrons are held in the core.", "r²SCAN+rVV10": -1.0, "HSE06": -1.0, "DD-RSH-CAM": -1.0}, {"member": "Hf", "r²SCAN+rVV10": 0.0, "HSE06": 0.0, "DD-RSH-CAM": 0.0}, {"member": "Ta", "r²SCAN+rVV10": 0.0, "HSE06": 0.0, "DD-RSH-CAM": 0.0}, {"member": "W", "r²SCAN+rVV10": 0.0, "HSE06": 0.0, "DD-RSH-CAM": 0.0}, {"member": "Ir", "note": "HSE06 isn't given the part of the larger supercell's change that it has already gained.", "r²SCAN+rVV10": 0.0, "HSE06": -1.0, "DD-RSH-CAM": -1.0}, {"member": "Pt", "r²SCAN+rVV10": -1.0, "HSE06": -1.0, "DD-RSH-CAM": -1.0}, {"member": "Au", "r²SCAN+rVV10": -1.0, "HSE06": -1.0, "DD-RSH-CAM": -1.0}, {"member": "Pb", "r²SCAN+rVV10": 0.0, "HSE06": 0.0, "DD-RSH-CAM": 0.0}, {"member": "Bi", "r²SCAN+rVV10": -1.0, "HSE06": -1.0, "DD-RSH-CAM": -1.0}], "agreement": {"all methods": {"on_each_member's_sign": {"agree": 24, "disagree": 2, "too_close_to_tell": 17}, "on_each_pair's_order": {"agree": 428, "disagree": 55, "too_close_to_tell": 420}}, "HSE06 against r²SCAN+rVV10": {"on_each_member's_sign": {"agree": 25, "disagree": 0, "too_close_to_tell": 18}, "on_each_pair's_order": {"agree": 447, "disagree": 26, "too_close_to_tell": 430}, "mean_difference": -0.0698, "mean_absolute_difference_as_percent_of_the_mean_size": 28.1, "mean_absolute_difference_in_changes_between_members_as_percent_of_their_mean_size": 51.3}, "DD-RSH-CAM against r²SCAN+rVV10": {"on_each_member's_sign": {"agree": 23, "disagree": 2, "too_close_to_tell": 17}, "on_each_pair's_order": {"agree": 416, "disagree": 53, "too_close_to_tell": 392}, "mean_difference": 0.0, "mean_absolute_difference_as_percent_of_the_mean_size": 38.7, "mean_absolute_difference_in_changes_between_members_as_percent_of_their_mean_size": 69.1}}}, {"quantity": "the distance from the guest to its nearest atom at that charge, in Å", "methods_and_checks": ["It is VASP's, in the first supercell, after a search in PBEsol, and wasn't checked against measurement. Each functional relaxes from the last one's structure, and stops once it's predicted to gain under 8 meV more (16 in r²SCAN, after its first step), so distances may be a few hundredths of an Å off its own minimum, or still the last one's."], "members": [{"member": "Be", "r²SCAN+rVV10": 2.21}, {"member": "B", "r²SCAN+rVV10": 2.05}, {"member": "C", "r²SCAN+rVV10": 1.98}, {"member": "Mg", "r²SCAN+rVV10": 2.54}, {"member": "Al", "r²SCAN+rVV10": 2.38}, {"member": "Si", "r²SCAN+rVV10": 2.28}, {"member": "P", "r²SCAN+rVV10": 2.22}, {"member": "Ca", "r²SCAN+rVV10": 2.79}, {"member": "Sc", "r²SCAN+rVV10": 2.57}, {"member": "Ti", "r²SCAN+rVV10": 2.4}, {"member": "V", "r²SCAN+rVV10": 2.33}, {"member": "Cr", "r²SCAN+rVV10": 2.31}, {"member": "Mn", "r²SCAN+rVV10": 2.4}, {"member": "Fe", "r²SCAN+rVV10": 2.38}, {"member": "Co", "r²SCAN+rVV10": 2.32}, {"member": "Ni", "r²SCAN+rVV10": 2.3}, {"member": "Cu", "note": "It was also given starting structures that our other runs suggested, which other members may have lacked.", "r²SCAN+rVV10": 2.33}, {"member": "Zn", "r²SCAN+rVV10": 2.43}, {"member": "Ga", "r²SCAN+rVV10": 2.4}, {"member": "As", "r²SCAN+rVV10": 2.45}, {"member": "Sr", "r²SCAN+rVV10": 2.85}, {"member": "Y", "r²SCAN+rVV10": 2.72}, {"member": "Zr", "r²SCAN+rVV10": 2.56}, {"member": "Nb", "r²SCAN+rVV10": 2.45}, {"member": "Mo", "r²SCAN+rVV10": 2.42}, {"member": "Ru", "r²SCAN+rVV10": 2.33}, {"member": "Rh", "r²SCAN+rVV10": 2.35}, {"member": "Pd", "r²SCAN+rVV10": 2.43}, {"member": "Cd", "r²SCAN+rVV10": 2.63}, {"member": "In", "r²SCAN+rVV10": 2.58}, {"member": "Sn", "r²SCAN+rVV10": 2.54}, {"member": "Sb", "r²SCAN+rVV10": 2.64}, {"member": "La", "r²SCAN+rVV10": 2.82}, {"member": "Gd", "note": "Its 4f electrons are held in the core.", "r²SCAN+rVV10": 2.75}, {"member": "Er", "note": "Its 4f electrons are held in the core.", "r²SCAN+rVV10": 2.68}, {"member": "Hf", "r²SCAN+rVV10": 2.52}, {"member": "Ta", "r²SCAN+rVV10": 2.44}, {"member": "W", "r²SCAN+rVV10": 2.35}, {"member": "Ir", "note": "HSE06 isn't given the part of the larger supercell's change that it has already gained.", "r²SCAN+rVV10": 2.35}, {"member": "Pt", "r²SCAN+rVV10": 2.43}, {"member": "Au", "r²SCAN+rVV10": 2.5}, {"member": "Pb", "r²SCAN+rVV10": 2.64}, {"member": "Bi", "r²SCAN+rVV10": 2.74}]}]}